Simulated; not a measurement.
{"material": "AgZn on Si(111)", "family": "metallic compounds on silicon and germanium", "design": {"semiconductor": "Si", "face": "(111)", "contact": "AgZn"}, "name": "AgZn on Si(111)", "semiconductor": "Si", "semiconductor_face": "(111)", "contact": "AgZn", "contact_structure": "relaxed from COD 9008800", "contact_space_group": "Pm-3m", "spin": "none, so any magnetic order is left out", "terminating_element": null, "segregated_element": null, "method": "Periodic cells of alternating semiconductor and contact, each with two interfaces and its own orientation of the contact, which takes the strain. The learned potential PET-MAD chose each cell's endings and arrangement. Our DFT code then relaxed all but the semiconductor's middle in r²SCAN (PAW, 480 eV). A barrier joins r²SCAN's Fermi level to the bulk's HSE06 band edges through the electrostatic potential in that middle, with spin–orbit coupling in the valence edge. It and the interface energy are means of the cell's two interfaces. The interface energy is against the bulk semiconductor and the strained contact, whose strain energy is the learned potential's, at the chemical potentials given, which are in the middle of any range that is left free, and against the pure element for any added atoms. That with no reservoir has each cell at the potentials that favour it least, of those that the two crystals allow. A relaxation has settled once its forces are under 0.12 eV/Å and the next step promises under 0.03 eV, or once they are under 0.35 eV/Å and two steps have gained under 0.03 eV.", "check_against_measurements": {"summary": "This method failed its comparison with measurements on such contacts. Against published barriers of 12 compound contacts on Si and Ge, half of them sputtered nitrides and most with one reading, it was 0.30 eV off (root mean square). The difference between two contacts was 0.36 eV off, which is worse than the 0.26 eV of predicting none, and had the right sign in only 7 of 18 pairs that differ by 0.2 eV or more. Three of the nitrides, including the worst miss, had an amorphous layer at the interface, which the calculation lacks, but it fails without them too. SiGe and interface energies are unchecked. So these values are this method's, and aren't known to be a real contact's.", "properties": {}}, "notes": ["every interface is clean and at 0 K; the search lets the outer 3 to 4 Å of each crystal mix, which for a reactive metal can take up most or all of the contact, as that may be only 11 Å thick", "the search is short and can miss the lowest arrangement, and the barriers have no image lowering or band bending", "the k-mesh is shifted to leave out the zone's centre, so states at a band's very edge aren't sampled; a negative barrier means that the Fermi level lies in the band, and its size is rough", "VASP supplied the band edges' small steps from the k-mesh to the true extrema, and the spin–orbit shift"], "electron_barrier_eV": 0.73, "hole_barrier_eV": 0.39, "hse06_band_gap_eV": 1.12, "interface_energy_J_per_m2": 0.84, "interface_energy_with_no_reservoir_J_per_m2": 0.85, "values_are": "means over the cells", "cells_without_a_result": 0, "barrier_standard_error_eV": 0.12, "barrier_standard_error_is": "from these cells' scatter", "chemical_potentials_against_the_elements_eV": {"Si": 0.0, "Ag": -0.03, "Zn": -0.03}, "cells": [{"contact_face": "(100)", "contact_strains_percent": [6.1, 2.1], "area_angstrom2": 64.1, "formula": "Ag24Si80Zn30", "electron_barrier_eV": 0.85, "hole_barrier_eV": 0.27, "interface_energy_J_per_m2": 0.82, "k_mesh": [4, 4, 1], "largest_force_eV_per_angstrom": 0.047, "relaxation_settled": true, "thickest_mixed_layer_angstrom": 0.0, "contact_atoms": 54, "contact_atoms_over_3.6_angstrom_from_the_semiconductors": 42, "structure_from_the_learned_potential": {"lattice_angstrom": [[0.0, 6.662, 0.0], [-9.616, -3.331, 0.0], [4.433, 2.151, 39.127]], "species": ["Zn", "Zn", "Zn", "Zn", "Zn", "Zn", "Ag", "Ag", "Ag", "Ag", "Ag", "Ag", "Zn", "Zn", "Zn", "Zn", "Zn", "Zn", "Si", "Si", "Si", "Si", "Si", "Si", "Si", "Si", "Si", "Si", "Si", "Si", "Si", "Si", "Si", "Si", "Si", "Si", "Si", "Si", "Si", "Si", "Si", "Si", "Si", "Si", "Si", "Si", "Si", "Si", "Si", "Si", "Si", "Si", "Si", "Si", "Si", "Si", "Si", "Si", "Si", "Si", "Si", "Si", "Si", "Si", "Si", "Si", "Si", "Si", "Si", "Si", "Si", "Si", "Si", "Si", "Si", "Si", "Si", "Si", "Si", "Si", "Si", "Si", "Si", "Si", "Si", "Si", "Si", "Si", "Si", "Si", "Si", "Si", "Si", "Si", "Si", "Si", "Si", "Si", "Zn", "Zn", "Zn", "Zn", "Zn", "Zn", "Ag", "Ag", "Ag", "Ag", "Ag", "Ag", "Zn", "Zn", "Zn", "Zn", "Zn", "Zn", "Ag", "Ag", "Ag", "Ag", "Ag", "Ag", "Zn", "Zn", "Zn", "Zn", "Zn", "Zn", "Ag", "Ag", "Ag", "Ag", "Ag", "Ag"], "cartesian_positions_angstrom": [[-2.116, 5.557, -16.663], [-5.517, -1.081, -16.646], [-2.284, 2.276, -16.61], [-5.343, 2.256, -16.597], [-8.696, 2.26, -16.556], [-8.547, -1.085, -16.549], [-3.801, 0.434, -15.212], [-3.823, 4.064, -15.163], [-0.658, 0.647, -15.131], [-7.004, 0.657, -15.111], [-6.978, 3.849, -15.089], [-0.633, 3.854, -15.095], [-5.501, -1.046, -13.729], [-2.135, 5.594, -13.727], [-5.197, 2.212, -13.701], [-8.624, 2.259, -13.683], [-2.421, 2.237, -13.701], [-8.649, -1.117, -13.683], [-3.835, 2.186, -11.509], [-9.562, -1.124, -11.452], [-7.725, 2.212, -11.451], [-5.756, -1.082, -11.393], [-1.911, 5.578, -11.389], [-1.898, 3.335, -10.678], [-5.772, 3.337, -10.68], [-7.683, 0.017, -10.586], [-3.834, 0.005, -10.587], [-9.604, 3.345, -10.579], [-5.76, 3.325, -8.29], [-1.92, 3.324, -8.288], [-7.685, 0.008, -8.234], [-3.84, 0.015, -8.236], [-9.611, 3.339, -8.23], [-3.841, 4.441, -7.479], [-7.677, -2.22, -7.465], [-0.003, 4.441, -7.466], [-5.764, 1.121, -7.455], [-1.918, 1.12, -7.453], [-7.693, -2.221, -5.104], [-3.846, 4.442, -5.104], [-5.77, 1.11, -5.104], [0.0, 4.442, -5.104], [-1.923, 1.11, -5.104], [-5.77, -1.11, -4.318], [-1.923, 5.552, -4.318], [-3.846, 2.221, -4.318], [-7.693, 2.221, -4.318], [0.0, 2.221, -4.318], [-5.77, -1.11, -1.963], [-1.923, 5.552, -1.963], [-3.846, 2.221, -1.963], [-7.693, 2.221, -1.963], [0.0, 2.221, -1.963], [-3.846, 0.0, -1.178], [0.0, 6.662, -1.178], [-1.923, 3.331, -1.178], [-5.77, 3.331, -1.178], [-7.693, 0.0, -1.178], [-3.846, 0.0, 1.178], [0.0, 6.662, 1.178], [-1.923, 3.331, 1.178], [-5.77, 3.331, 1.178], [-7.693, 0.0, 1.178], [-1.923, 1.11, 1.963], [-7.693, -2.221, 1.963], [0.0, 4.442, 1.963], [-3.846, 4.442, 1.963], [-5.77, 1.11, 1.963], [-1.923, 1.11, 4.318], [-7.693, -2.221, 4.318], [0.0, 4.442, 4.318], [-3.846, 4.442, 4.318], [-5.77, 1.11, 4.318], [0.0, 2.221, 5.104], [-5.77, -1.11, 5.104], [-7.693, 2.221, 5.104], [-1.923, 5.552, 5.104], [-3.846, 2.221, 5.104], [-3.854, 2.214, 7.454], [-7.7, 2.213, 7.454], [-1.94, 5.553, 7.466], [-9.614, -1.11, 7.466], [-5.777, -1.107, 7.479], [-5.777, 3.319, 8.234], [-9.623, 3.323, 8.233], [-1.932, 3.324, 8.232], [-7.698, 0.008, 8.288], [-3.857, 0.009, 8.288], [-5.781, 3.321, 10.583], [-0.012, 6.644, 10.584], [-1.936, 3.313, 10.583], [-3.846, -0.009, 10.68], [-7.716, -0.01, 10.68], [-7.702, -2.253, 11.389], [-3.863, 4.41, 11.39], [-1.893, 1.117, 11.449], [-0.055, 4.447, 11.449], [-5.783, 1.141, 11.511], [-0.948, 4.434, 13.683], [-1.014, 1.088, 13.686], [-7.187, 1.111, 13.701], [-4.402, 1.096, 13.705], [-7.452, -2.278, 13.723], [-4.134, 4.399, 13.723], [-8.963, -0.544, 15.091], [-2.616, -0.543, 15.095], [-2.621, 2.698, 15.112], [-8.963, 2.7, 15.126], [-5.798, -0.726, 15.173], [-5.787, 2.885, 15.217], [-1.039, 4.4, 16.551], [-0.927, 1.08, 16.552], [-7.341, 1.065, 16.606], [-4.241, 1.061, 16.597], [-4.104, 4.421, 16.659], [-7.477, -2.245, 16.667], [-9.026, -0.553, 18.088], [-2.57, 2.696, 18.084], [-5.785, 2.75, 18.116], [-9.022, 2.7, 18.088], [-2.556, -0.55, 18.082], [-5.791, -0.608, 18.113], [-7.388, -2.263, 19.563], [-1.0, 1.077, 19.576], [-4.158, 1.066, 19.568], [-7.403, 1.078, 19.566], [-0.998, 4.402, 19.563], [-4.186, 4.41, 19.553], [-8.996, -0.623, 21.015], [-2.608, 2.794, 21.047], [-5.755, 2.684, 21.039], [-9.009, 2.773, 21.018], [-2.606, -0.649, 21.05], [-5.778, -0.542, 21.039]]}, "structure_relaxed_in_r2scan": {"lattice_angstrom": [[0.0, 6.662, 0.0], [-9.616, -3.331, 0.0], [4.435, 2.17, 39.012]], "species": ["Zn", "Zn", "Zn", "Zn", "Zn", "Zn", "Ag", "Ag", "Ag", "Ag", "Ag", "Ag", "Zn", "Zn", "Zn", "Zn", "Zn", "Zn", "Si", "Si", "Si", "Si", "Si", "Si", "Si", "Si", "Si", "Si", "Si", "Si", "Si", "Si", "Si", "Si", "Si", "Si", "Si", "Si", "Si", "Si", "Si", "Si", "Si", "Si", "Si", "Si", "Si", "Si", "Si", "Si", "Si", "Si", "Si", "Si", "Si", "Si", "Si", "Si", "Si", "Si", "Si", "Si", "Si", "Si", "Si", "Si", "Si", "Si", "Si", "Si", "Si", "Si", "Si", "Si", "Si", "Si", "Si", "Si", "Si", "Si", "Si", "Si", "Si", "Si", "Si", "Si", "Si", "Si", "Si", "Si", "Si", "Si", "Si", "Si", "Si", "Si", "Si", "Si", "Zn", "Zn", "Zn", "Zn", "Zn", "Zn", "Ag", "Ag", "Ag", "Ag", "Ag", "Ag", "Zn", "Zn", "Zn", "Zn", "Zn", "Zn", "Ag", "Ag", "Ag", "Ag", "Ag", "Ag", "Zn", "Zn", "Zn", "Zn", "Zn", "Zn", "Ag", "Ag", "Ag", "Ag", "Ag", "Ag"], "cartesian_positions_angstrom": [[-2.031, 5.536, -16.594], [-5.596, -1.046, -16.58], [-2.407, 2.289, -16.521], [-5.236, 2.213, -16.522], [-8.803, 2.298, -16.456], [-8.432, -1.128, -16.452], [-3.762, 0.357, -15.172], [-3.863, 4.149, -15.11], [-0.702, 0.756, -15.072], [-7.026, 0.748, -15.054], [-6.927, 3.75, -15.058], [-0.605, 3.756, -15.046], [-5.58, -1.011, -13.717], [-2.043, 5.558, -13.721], [-5.15, 2.195, -13.686], [-8.707, 2.298, -13.645], [-2.501, 2.306, -13.682], [-8.534, -1.133, -13.642], [-3.849, 2.202, -11.475], [-9.549, -1.124, -11.431], [-7.756, 2.225, -11.418], [-5.778, -1.076, -11.372], [-1.901, 5.589, -11.367], [-1.891, 3.34, -10.688], [-5.795, 3.342, -10.678], [-7.69, 0.03, -10.568], [-3.84, 0.003, -10.597], [-9.614, 3.357, -10.547], [-5.772, 3.32, -8.287], [-1.927, 3.318, -8.292], [-7.692, 0.01, -8.222], [-3.849, 0.007, -8.239], [-9.624, 3.341, -8.209], [-3.848, 4.434, -7.487], [-7.686, -2.222, -7.465], [-0.012, 4.436, -7.466], [-5.769, 1.114, -7.457], [-1.931, 1.115, -7.455], [-7.693, -2.221, -5.104], [-3.846, 4.442, -5.104], [-5.77, 1.11, -5.104], [0.0, 4.442, -5.104], [-1.923, 1.11, -5.104], [-5.77, -1.11, -4.318], [-1.923, 5.552, -4.318], [-3.846, 2.221, -4.318], [-7.693, 2.221, -4.318], [0.0, 2.221, -4.318], [-5.77, -1.11, -1.963], [-1.923, 5.552, -1.963], [-3.846, 2.221, -1.963], [-7.693, 2.221, -1.963], [0.0, 2.221, -1.963], [-3.846, 0.0, -1.178], [0.0, 6.662, -1.178], [-1.923, 3.331, -1.178], [-5.77, 3.331, -1.178], [-7.693, 0.0, -1.178], [-3.846, 0.0, 1.178], [0.0, 6.662, 1.178], [-1.923, 3.331, 1.178], [-5.77, 3.331, 1.178], [-7.693, 0.0, 1.178], [-1.923, 1.11, 1.963], [-7.693, -2.221, 1.963], [0.0, 4.442, 1.963], [-3.846, 4.442, 1.963], [-5.77, 1.11, 1.963], [-1.923, 1.11, 4.318], [-7.693, -2.221, 4.318], [0.0, 4.442, 4.318], [-3.846, 4.442, 4.318], [-5.77, 1.11, 4.318], [0.0, 2.221, 5.104], [-5.77, -1.11, 5.104], [-7.693, 2.221, 5.104], [-1.923, 5.552, 5.104], [-3.846, 2.221, 5.104], [-3.846, 2.216, 7.456], [-7.687, 2.214, 7.456], [-1.93, 5.552, 7.466], [-9.604, -1.108, 7.469], [-5.768, -1.103, 7.487], [-5.767, 3.321, 8.235], [-9.61, 3.319, 8.218], [-1.924, 3.32, 8.224], [-7.689, 0.011, 8.294], [-3.844, 0.011, 8.285], [-5.774, 3.322, 10.59], [-0.003, 6.632, 10.56], [-1.928, 3.302, 10.572], [-3.824, -0.012, 10.676], [-7.722, -0.014, 10.691], [-7.708, -2.264, 11.368], [-3.843, 4.408, 11.368], [-1.866, 1.106, 11.425], [-0.063, 4.446, 11.438], [-5.768, 1.127, 11.481], [-1.043, 4.424, 13.661], [-0.943, 1.064, 13.662], [-7.111, 1.06, 13.697], [-4.445, 1.095, 13.694], [-7.529, -2.266, 13.718], [-4.06, 4.368, 13.71], [-8.963, -0.47, 15.059], [-2.647, -0.466, 15.076], [-2.624, 2.619, 15.073], [-8.945, 2.612, 15.09], [-5.776, -0.808, 15.131], [-5.809, 2.954, 15.192], [-1.129, 4.413, 16.475], [-0.854, 1.067, 16.48], [-7.248, 1.074, 16.529], [-4.324, 1.074, 16.531], [-4.055, 4.411, 16.618], [-7.532, -2.248, 16.629], [-9.034, -0.499, 18.011], [-2.565, 2.668, 18.028], [-5.766, 2.767, 18.1], [-9.022, 2.665, 18.036], [-2.561, -0.518, 18.037], [-5.806, -0.615, 18.073], [-7.357, -2.271, 19.515], [-1.017, 1.093, 19.521], [-4.113, 1.054, 19.542], [-7.434, 1.103, 19.529], [-0.984, 4.399, 19.518], [-4.228, 4.441, 19.528], [-8.978, -0.681, 20.938], [-2.642, 2.883, 21.017], [-5.724, 2.612, 21.027], [-9.02, 2.854, 20.97], [-2.573, -0.706, 21.007], [-5.806, -0.45, 21.004]]}}, {"contact_face": "(111)", "contact_strains_percent": [-0.0, -0.0], "area_angstrom2": 51.3, "formula": "Ag20Si64Zn21", "electron_barrier_eV": 0.61, "hole_barrier_eV": 0.51, "interface_energy_J_per_m2": 0.85, "rough_electron_barriers_at_the_semiconductors_upper_and_lower_faces_from_the_field_in_its_middle_eV": [0.73, 0.49], "k_mesh": [4, 4, 1], "largest_force_eV_per_angstrom": 0.063, "relaxation_settled": true, "thickest_mixed_layer_angstrom": 0.0, "contact_atoms": 41, "contact_atoms_over_3.6_angstrom_from_the_semiconductors": 28, "structure_from_the_learned_potential": {"lattice_angstrom": [[7.693, 0.0, 0.0], [-3.846, 6.662, 0.0], [-3.933, 2.201, 38.218]], "species": ["Ag", "Ag", "Ag", "Zn", "Zn", "Ag", "Ag", "Ag", "Zn", "Zn", "Zn", "Zn", "Si", "Si", "Si", "Si", "Si", "Si", "Si", "Si", "Si", "Si", "Si", "Si", "Si", "Si", "Si", "Si", "Si", "Si", "Si", "Si", "Si", "Si", "Si", "Si", "Si", "Si", "Si", "Si", "Si", "Si", "Si", "Si", "Si", "Si", "Si", "Si", "Si", "Si", "Si", "Si", "Si", "Si", "Si", "Si", "Si", "Si", "Si", "Si", "Si", "Si", "Si", "Si", "Si", "Si", "Si", "Si", "Si", "Si", "Si", "Si", "Si", "Si", "Si", "Si", "Zn", "Zn", "Zn", "Ag", "Ag", "Ag", "Ag", "Ag", "Zn", "Zn", "Zn", "Ag", "Ag", "Ag", "Zn", "Zn", "Zn", "Ag", "Ag", "Ag", "Zn", "Zn", "Zn", "Ag", "Ag", "Ag", "Zn", "Zn", "Zn"], "cartesian_positions_angstrom": [[-0.346, 5.635, -15.861], [3.038, 3.516, -15.892], [7.031, 0.857, -15.891], [5.802, 3.328, -15.434], [1.962, 1.108, -14.833], [4.738, 5.364, -14.069], [0.423, 3.252, -14.09], [4.592, 1.361, -14.092], [1.975, 5.548, -14.075], [-0.459, 5.751, -13.287], [3.014, 3.326, -13.328], [7.218, 0.901, -13.32], [1.931, 5.555, -11.497], [0.035, 2.334, -11.446], [3.947, 2.155, -11.444], [-2.015, 5.521, -11.446], [2.009, 3.331, -10.624], [-0.023, 0.067, -10.625], [-0.027, 6.612, -10.618], [5.785, 3.337, -10.585], [1.951, 3.335, -8.252], [3.841, 6.682, -8.251], [-0.005, 6.647, -8.247], [5.778, 3.334, -8.233], [1.928, 1.114, -7.467], [0.015, 4.431, -7.461], [3.859, 4.456, -7.462], [5.761, 1.111, -7.461], [1.923, 1.11, -5.104], [0.0, 4.442, -5.104], [5.77, 1.11, -5.104], [3.846, 4.442, -5.104], [3.846, 2.221, -4.318], [1.923, 5.552, -4.318], [0.0, 2.221, -4.318], [-1.923, 5.552, -4.318], [3.846, 2.221, -1.963], [1.923, 5.552, -1.963], [0.0, 2.221, -1.963], [-1.923, 5.552, -1.963], [-1.923, 3.331, -1.178], [-3.846, 6.662, -1.178], [1.923, 3.331, -1.178], [0.0, 6.662, -1.178], [-1.923, 3.331, 1.178], [-3.846, 6.662, 1.178], [1.923, 3.331, 1.178], [0.0, 6.662, 1.178], [0.0, 4.442, 1.963], [1.923, 1.11, 1.963], [3.846, 4.442, 1.963], [5.77, 1.11, 1.963], [0.0, 4.442, 4.318], [1.923, 1.11, 4.318], [3.846, 4.442, 4.318], [5.77, 1.11, 4.318], [1.923, 5.552, 5.104], [3.846, 2.221, 5.104], [-1.923, 5.552, 5.104], [0.0, 2.221, 5.104], [3.834, 2.214, 7.453], [-0.002, 2.216, 7.454], [-1.931, 5.557, 7.457], [1.918, 5.549, 7.491], [5.761, 3.328, 8.211], [1.916, 3.312, 8.267], [3.827, 0.004, 8.269], [0.006, 0.007, 8.273], [5.754, 3.327, 10.55], [1.902, 3.298, 10.642], [3.814, 0.015, 10.643], [0.021, 0.007, 10.651], [-0.038, 4.438, 11.366], [3.838, 4.417, 11.367], [5.771, 1.122, 11.373], [1.918, 1.108, 11.634], [5.137, 1.229, 13.641], [4.182, 4.812, 13.658], [0.108, 3.873, 13.642], [0.135, 1.072, 13.99], [2.682, 2.539, 13.981], [-1.125, 6.279, 14.002], [1.867, 5.533, 14.893], [5.729, 3.3, 15.243], [0.769, 3.114, 15.916], [4.503, 5.795, 15.915], [4.185, 1.017, 15.927], [3.28, 3.388, 16.813], [-0.694, 5.381, 16.843], [6.871, 1.163, 16.867], [1.878, 1.092, 17.443], [5.704, 3.313, 18.015], [1.867, 5.526, 17.536], [4.408, 5.643, 18.592], [4.356, 1.022, 18.609], [0.68, 3.272, 18.594], [3.246, 3.3, 19.59], [-0.768, 5.454, 19.603], [6.963, 1.183, 19.635], [1.877, 1.098, 20.452], [5.706, 3.317, 20.701], [1.86, 5.528, 20.143], [4.283, 5.498, 21.327], [4.561, 0.992, 21.353], [0.612, 3.454, 21.331]]}, "structure_relaxed_in_r2scan": {"lattice_angstrom": [[7.693, 0.0, 0.0], [-3.846, 6.662, 0.0], [-3.929, 2.191, 38.307]], "species": ["Ag", "Ag", "Ag", "Zn", "Zn", "Ag", "Ag", "Ag", "Zn", "Zn", "Zn", "Zn", "Si", "Si", "Si", "Si", "Si", "Si", "Si", "Si", "Si", "Si", "Si", "Si", "Si", "Si", "Si", "Si", "Si", "Si", "Si", "Si", "Si", "Si", "Si", "Si", "Si", "Si", "Si", "Si", "Si", "Si", "Si", "Si", "Si", "Si", "Si", "Si", "Si", "Si", "Si", "Si", "Si", "Si", "Si", "Si", "Si", "Si", "Si", "Si", "Si", "Si", "Si", "Si", "Si", "Si", "Si", "Si", "Si", "Si", "Si", "Si", "Si", "Si", "Si", "Si", "Zn", "Zn", "Zn", "Ag", "Ag", "Ag", "Ag", "Ag", "Zn", "Zn", "Zn", "Ag", "Ag", "Ag", "Zn", "Zn", "Zn", "Ag", "Ag", "Ag", "Zn", "Zn", "Zn", "Ag", "Ag", "Ag", "Zn", "Zn", "Zn"], "cartesian_positions_angstrom": [[-0.358, 5.629, -15.923], [3.038, 3.52, -15.94], [7.041, 0.86, -15.941], [5.788, 3.302, -15.436], [1.954, 1.107, -14.808], [4.701, 5.368, -14.13], [0.471, 3.278, -14.203], [4.573, 1.281, -14.16], [1.992, 5.544, -13.996], [-0.509, 5.669, -13.345], [3.052, 3.276, -13.372], [7.204, 0.977, -13.382], [1.95, 5.559, -11.456], [0.044, 2.329, -11.455], [3.944, 2.143, -11.438], [-2.016, 5.517, -11.447], [2.012, 3.328, -10.614], [-0.01, 0.084, -10.609], [-0.032, 6.598, -10.611], [5.784, 3.328, -10.588], [1.94, 3.336, -8.248], [3.848, 6.678, -8.244], [-0.004, 6.658, -8.243], [5.776, 3.334, -8.242], [1.925, 1.117, -7.459], [0.007, 4.439, -7.461], [3.855, 4.454, -7.461], [5.765, 1.115, -7.46], [1.923, 1.11, -5.104], [0.0, 4.442, -5.104], [5.77, 1.11, -5.104], [3.846, 4.442, -5.104], [3.846, 2.221, -4.318], [1.923, 5.552, -4.318], [0.0, 2.221, -4.318], [-1.923, 5.552, -4.318], [3.846, 2.221, -1.963], [1.923, 5.552, -1.963], [0.0, 2.221, -1.963], [-1.923, 5.552, -1.963], [-1.923, 3.331, -1.178], [-3.846, 6.662, -1.178], [1.923, 3.331, -1.178], [0.0, 6.662, -1.178], [-1.923, 3.331, 1.178], [-3.846, 6.662, 1.178], [1.923, 3.331, 1.178], [0.0, 6.662, 1.178], [0.0, 4.442, 1.963], [1.923, 1.11, 1.963], [3.846, 4.442, 1.963], [5.77, 1.11, 1.963], [0.0, 4.442, 4.318], [1.923, 1.11, 4.318], [3.846, 4.442, 4.318], [5.77, 1.11, 4.318], [1.923, 5.552, 5.104], [3.846, 2.221, 5.104], [-1.923, 5.552, 5.104], [0.0, 2.221, 5.104], [3.833, 2.216, 7.455], [-0.003, 2.215, 7.455], [-1.933, 5.554, 7.457], [1.916, 5.552, 7.491], [5.759, 3.328, 8.21], [1.911, 3.316, 8.263], [3.821, 0.007, 8.266], [0.004, 0.007, 8.27], [5.75, 3.327, 10.55], [1.881, 3.304, 10.635], [3.812, 0.035, 10.639], [0.025, -0.003, 10.649], [-0.055, 4.463, 11.348], [3.823, 4.408, 11.35], [5.779, 1.121, 11.361], [1.911, 1.119, 11.598], [5.153, 1.24, 13.636], [4.17, 4.813, 13.643], [0.148, 3.893, 13.629], [0.123, 1.076, 13.99], [2.681, 2.515, 13.968], [-1.137, 6.253, 14.002], [1.878, 5.535, 14.881], [5.741, 3.317, 15.274], [0.761, 3.132, 15.884], [4.489, 5.783, 15.874], [4.202, 1.007, 15.889], [3.269, 3.357, 16.79], [-0.706, 5.403, 16.873], [6.875, 1.174, 16.877], [1.864, 1.088, 17.364], [5.708, 3.326, 18.065], [1.874, 5.524, 17.519], [4.412, 5.658, 18.554], [4.35, 1.006, 18.565], [0.692, 3.266, 18.56], [3.268, 3.288, 19.609], [-0.772, 5.441, 19.644], [6.97, 1.188, 19.664], [1.893, 1.113, 20.436], [5.727, 3.301, 20.797], [1.864, 5.527, 20.145], [4.3, 5.506, 21.336], [4.571, 0.969, 21.376], [0.632, 3.463, 21.347]]}}], "run_times": ["structure search with the learned potential PET-MAD, 2 runs (105 to 134 atoms): 431 to 630 s each on 16 vCPUs (AMD EPYC).", "r²SCAN relaxation in our DFT code, 2 runs (105 to 134 atoms): 69 to 151 s each on 16 vCPUs (AMD EPYC).", "r²SCAN single point in our DFT code (134 atoms): 395 s on 16 vCPUs (AMD EPYC).", "r²SCAN single point in our DFT code (105 atoms): 70 s on 16 vCPUs (AMD EPYC)."]}